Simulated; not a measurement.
{"formula": "C13H12N2O2", "space_group": "P-1", "property": "refractive index and optical absorption", "method": {"name": "r²SCAN+rVV10 by independent particles, moved to HSE06's gap, without excitons, local fields, phonons or spin–orbit coupling", "program": "dft", "known_error": "In our tests on three crystals of molecules or rare-gas atoms the refractive index was 6 to 9% too high, partly because their relaxed cells are denser than the measured ones."}, "notes": ["Local fields, which are strong in a molecule or a molecular ion, would lower the index most along its bonds, and can halve the birefringence, though they hardly changed a carbonate's.", "The onsets rest on HSE06's gap, which is too narrow in such crystals, and leave out excitons, which lower a real edge and so take back much of that error, or reverse it. In our two tests, that gap lay 0.3 and 0.4 eV above the measured edge of absorption.", "Coordinates of k are in the reciprocal axes of the conventional cell.", "The remaining notes are on the crystal's structure and ground state.", "In a crystal of molecules, the gap in r²SCAN+rVV10 was typically 35 to 45% narrower than by G₀W₀ in our tests."], "caution": "The crystal's structure or ground state is in some doubt; see the notes after the results.", "structure": {"cell": {"a": 6.46, "b": 8.781, "c": 10.61, "alpha": 114.58, "beta": 95.46, "gamma": 100.9}, "sites": [["C", "2i", -0.0071, 0.0923, 0.2266], ["C", "2i", 0.0529, 0.2461, 0.3385], ["C", "2i", 0.1495, -0.0189, 0.2146], ["C", "2i", 0.1642, 0.8123, 0.3616], ["C", "2i", 0.1932, 0.9707, 0.3529], ["C", "2i", 0.2542, 0.1275, 0.4674], ["C", "2i", 0.263, 0.278, 0.4324], ["C", "2i", 0.2865, 0.3881, 0.0762], ["C", "2i", 0.312, 0.1527, 0.6073], ["C", "2i", 0.3666, 0.0884, 0.2051], ["C", "2i", 0.347, 0.669, 0.8986], ["C", "2i", 0.4314, 0.3104, 0.1381], ["C", "2i", 0.438, 0.2632, 0.338], ["H", "2i", -0.0287, 0.3487, 0.3616], ["H", "2i", 0.097, 0.8543, 0.1242], ["H", "2i", 0.1463, 0.9543, 0.857], ["H", "2i", 0.1313, 0.3711, 0.1078], ["H", "2i", 0.2631, 0.5322, 0.8518], ["H", "2i", 0.2527, 0.7357, 0.8585], ["H", "2i", 0.2673, 0.3266, 0.9614], ["H", "2i", 0.3085, 0.4009, 0.5268], ["H", "2i", 0.3625, 0.7236, 1.0131], ["H", "2i", 0.3594, 0.5261, 0.1162], ["H", "2i", 0.4073, 0.7202, 0.5994], ["H", "2i", 0.4869, 0.0134, 0.1914], ["O", "2i", 0.3306, 0.1311, 0.0918], ["O", "2i", 0.4502, 0.3898, 0.2883], ["N", "2i", 0.1323, 0.6823, 0.3693], ["N", "2i", 0.3627, 0.1781, 0.7235]], "relaxed_in": "r²SCAN+rVV10", "starting_structure": "a measured one from the Crystallography Open Database"}, "values": {"refractive_index_at_long_wavelengths": 1.73, "electronic_permittivity": 2.98, "refractive_index_at_589_nm": 1.76, "refractive_index_at_589_nm_by_polarisation": {"at 6° from a": 1.59, "at 31° from c": 1.81, "at 57° from b": 1.88}, "birefringence_at_long_wavelengths": 0.249, "birefringence_at_589_nm": 0.297, "abbe_number": 23, "onset_of_direct_absorption_at_1_per_μm_eV": 3.58, "onset_above_band_gap_eV": 0.07, "onset_of_direct_absorption_at_10_per_μm_eV": 4.02, "direct_absorption_at_589_nm_per_μm": 0, "efficiency_of_an_ideal_solar_cell_0.5_μm_thick_by_direct_absorption_percent": 0.9}, "ground_state": {"method": "r²SCAN+rVV10", "program": "dft", "energy_above_hull_meV_per_atom": 296, "magnetic_order": "none"}, "notes_on_the_results": {"notes": ["Every transition is moved up by 1.02 eV, which makes the least direct gap 3.58 eV, as in HSE06. The band gap in HSE06 is 3.51 eV, and without phonons nothing is absorbed between the two.", "The transition across r²SCAN+rVV10's least direct gap, at a point near k = (−0.22, 0.13, 0.34), is weak: its Kane energy 2|p|²/m is 0.04 eV, as a mean over polarisations. The first transition at that point whose mean Kane energy is 1 eV or more lies 1.45 eV higher.", "Some polarisation reaches 1 per μm at 3.58 eV, and at 6.02 eV all of them do, a spread of 2.44 eV. The first polarisation lies at 53° from c and the last at 29° from a, 80° apart. In between, the strongest absorption falls back to 0.52 per μm, at 5.28 eV.", "Up to 11 eV, the mean ε₂, smoothed by 0.1 eV, has 7 peaks, of which the lowest in energy and the most prominent are 0.79 at 4.1 eV, 2.3 at 5.0 eV, 2.7 at 6.6 eV and 2.4 at 9.0 eV.", "The remaining notes are on the crystal's structure and ground state.", "The crystal's relaxation moved far from the starting structure.", "Its volume ends 10% smaller and its cell's b ends 8% shorter than in the measured structure from which it began. The calculation leaves out thermal and zero-point expansion."]}, "run_times": {"this_property": ["HSE06 single point with band energies (58 atoms, 24 k-points, bands at 5 k-points): 36 s on 32 vCPUs (AMD EPYC).", "r²SCAN+rVV10 single point with independent-particle optics (58 atoms, 45 k-points, 219 bands, k·p interpolation between the k-points): 36 s on 16 vCPUs (AMD EPYC).", "r²SCAN+rVV10 single point with independent-particle optics (58 atoms, 45 k-points, 1 k-point for the optics, 80 empty bands): 30 s on 16 vCPUs (AMD EPYC).", "Together these used 37 vCPU-minutes."]}}